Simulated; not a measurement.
{"material": "GaN with In on 16.7% of the cation sites, as a (0001) film at -3% biaxial strain", "series": ["GaN with 8 X on cation sites, in a cell of 48 formula units, as a film at -3% strain: the element X changes", "GaN with n In on cation sites, in a cell of 48 formula units, as a film at -3% strain: the number n changes", "GaN with 8 In on cation sites, in a cell of 48 formula units, as a film: the strain changes"], "method": "Plane-wave PAW DFT in our DFT code, with static nuclei, in a neutral periodic cell of 48 formula units, Ga40In8N48. Structures were searched with the learned potential PET-MAD, which also proposed the steps, and relaxed on r²SCAN+rVV10's forces at the k-point (¼, ¼, ¼). Values in r²SCAN, PBEsol and LDA are each relaxed again in that functional, on its own lattice, and HSE06's are single points on the r²SCAN+rVV10 structures. Energies, gaps and charges are taken on four k-points that include Γ, after a search for lower electronic states, which also tries spin in the main method, and in the others if the gap is narrow. A gap is between the last filled and the first empty level there, a defect's included. The smooth cutoff is centred at 570 eV, or 510 eV in HSE06. The film is a bulk cell with no surfaces, whose plane is held at this strain from the same composition's stress-free wurtzite phase (positive is tensile). Its height is free. The cations are in one fixed quasi-random arrangement. Coordinations are Hoppe's effective ones, with their weighted bond lengths. The layered structure is the wurtzite's own cell, relaxed with each column's mean buckling held at zero, so it needn't be a minimum. Two cells' levels are lined up by the mean electrostatic potential at their N atoms. There is no vibrational, surface or interface energy.", "known_errors": ["The checks against measurements give mean differences, for r²SCAN+rVV10 unless another method is named. Our marks were set beforehand. A value's is in brackets, and changes between compositions or stresses have to be within 50% of their size, with 80% going the right way.", "The lattice constant a, against AlScN and GaScN films: 0.8% off on 13 values (mark 1%); the changes are 31% off; 9 of 9 go the right way. This met our marks.", "The ratio c/a, against AlScN, AlBN, GaScN and ZnMgO films: 0.9% off on 20 values (mark 1.5%); the changes are 33% off; 12 of 12 go the right way. This met our marks.", "The HSE06 gap, against AlScN, AlBN, AlYN and ZnMgO films: 12% off on 13 values (mark 10%); the changes are 39% off; 7 of 8 go the right way. This missed our marks.", "The dopant's share past which rock salt is lower than wurtzite, against where it first appears in films: 33% off on 4 values (mark 25%). This missed our marks. It's 49% against 35 to 40% in AlScN, 37% against 58% in ZnMgO, and 19% against 30% in AlCrN.", "Other dopants weren't checked, nor the effects of vacancies or strain.", "VASP's r²SCAN+rVV10 differs by 1% on 7 energies (of 339 meV per formula unit on average).", "In undoped crystals, on 33 energies (of 350 meV per formula unit on average), the differences from the RPA are 3% for r²SCAN+rVV10, 5% for r²SCAN, 9% for PBEsol, 6% for LDA and 4% for HSE06.", "A doped cell's stress-free phases are searched twice, the second time harder. So a lower form may remain.", "Another quasi-random arrangement of the dopants changed 36 energies between phases by 5% on average, and 27 meV per formula unit at most."], "energy_over_the_wurtzite_phase_meV_per_formula_unit": {"layered hexagonal (held flat)": {"r²SCAN+rVV10": 665.2, "r²SCAN": 637.1, "PBEsol": 625.7, "LDA": 664.8, "HSE06": 640.8, "methods_agree_on_the_sign": "yes"}}, "lowest_of_these": {"r²SCAN+rVV10": "wurtzite", "r²SCAN": "wurtzite", "PBEsol": "wurtzite", "LDA": "wurtzite", "HSE06": "wurtzite"}, "changes": {"from": "GaN with In on 16.7% of the cation sites, as a (0001) film at 0% biaxial strain", "the layered hexagonal (held flat) phase's energy over the wurtzite phase's, in meV per formula unit": {"r²SCAN+rVV10": 112.9, "r²SCAN": 95.0, "PBEsol": 98.7, "LDA": 110.3, "HSE06": 89.4, "methods_agree_on_the_sign": "yes"}, "the wurtzite phase's gap, in eV": {"r²SCAN+rVV10": 0.02, "r²SCAN": 0.04, "PBEsol": 0.03, "LDA": 0.02, "HSE06": 0.05, "methods_agree_on_the_sign": "too close to tell"}, "the wurtzite phase's last filled and first empty levels, in eV": {"HSE06": [0.09, 0.15]}}, "phases": {"wurtzite": {"search": "PET-MAD relaxed 17 starts, of which 17 kept this phase, and r²SCAN+rVV10 refined 1.", "r²SCAN+rVV10": {"a_A": 3.139, "c_A": 5.348, "c_over_a": 1.704, "mean_u": 0.3685, "least_and_most_buckling_of_a_column_A": [0.56, 0.77], "volume_per_cation_site_A3": 22.82, "by_element": {"Ga": {"coordination": 4.0, "bond_A": 1.924, "bader_charge_e": 1.67}, "In": {"coordination": 4.0, "bond_A": 2.092, "bader_charge_e": 1.58}, "N": {"coordination": 3.9, "bond_A": 1.942, "bader_charge_e": -1.66}}, "mean_stress_in_the_plane_GPa": -13.6}, "r²SCAN": {"a_A": 3.147, "c_A": 5.357}, "PBEsol": {"a_A": 3.144, "c_A": 5.359}, "LDA": {"a_A": 3.114, "c_A": 5.313}, "gap_eV": {"r²SCAN+rVV10": 1.8, "r²SCAN": 1.81, "PBEsol": 1.37, "LDA": 1.56, "HSE06": 2.68}}, "layered hexagonal (held flat)": {"r²SCAN+rVV10": {"a_A": 3.139, "c_A": 5.977, "c_over_a": 1.904, "mean_u": 0.5, "least_and_most_buckling_of_a_column_A": [0.0, 0.0], "volume_per_cation_site_A3": 25.51, "by_element": {"Ga": {"coordination": 3.2, "bond_A": 1.856, "bader_charge_e": 1.63}, "In": {"coordination": 3.5, "bond_A": 2.081, "bader_charge_e": 1.6}, "N": {"coordination": 3.1, "bond_A": 1.875, "bader_charge_e": -1.63}}, "mean_stress_in_the_plane_GPa": -13.6}, "r²SCAN": {"a_A": 3.147, "c_A": 6.053}, "PBEsol": {"a_A": 3.144, "c_A": 6.011}, "LDA": {"a_A": 3.114, "c_A": 5.937}, "gap_eV": {"r²SCAN+rVV10": 1.47, "r²SCAN": 1.51, "PBEsol": 1.1, "LDA": 1.23, "HSE06": 2.28}, "last_filled_and_first_empty_levels'_shifts_from_the_wurtzite_phase_eV": {"HSE06": [-0.21, -0.61]}}}, "r²SCAN+rVV10_structure_of_the_wurtzite_phase": {"cell_A": [[9.418, 0.0, 0.0], [0.0, 10.875, 0.0], [0.0, 0.0, 10.697]], "fractional_positions": {"Ga": "0.0010 0.0006 0.9985; 0.1646 0.2480 0.9987; 0.9993 0.1638 0.2478; 0.1629 0.4118 0.2466; 0.9964 0.0005 0.4983; 0.1614 0.2499 0.4978; 0.9987 0.1664 0.7486; 0.1607 0.4114 0.7531; 0.0025 0.5014 0.9963; 0.1620 0.7524 0.0010; 0.0016 0.6699 0.2482; 0.1631 0.9209 0.2454; 0.9986 0.5009 0.5037; 0.1586 0.7542 0.4993; 0.9982 0.6668 0.7491; 0.1600 0.9199 0.7529; 0.3306 0.9998 0.9987; 0.4996 0.2491 0.0032; 0.3306 0.1689 0.2458; 0.5022 0.4085 0.2463; 0.5035 0.2475 0.4947; 0.3308 0.1650 0.7517; 0.3294 0.4956 0.0062; 0.5003 0.7503 0.9977; 0.4990 0.9226 0.2506; 0.5054 0.7540 0.5057; 0.5024 0.9199 0.7504; 0.8342 0.2516 0.9949; 0.6690 0.1646 0.2529; 0.6717 0.9989 0.4987; 0.8344 0.2483 0.5034; 0.6685 0.1645 0.7452; 0.8370 0.4173 0.7501; 0.6675 0.5010 0.9978; 0.8381 0.7489 0.9956; 0.8384 0.9173 0.2519; 0.6704 0.4993 0.5058; 0.8362 0.7496 0.5033; 0.6722 0.6702 0.7503; 0.8369 0.9163 0.7458", "In": "0.3313 0.0016 0.5014; 0.5032 0.4090 0.7561; 0.3316 0.6684 0.2493; 0.3322 0.4961 0.4967; 0.3296 0.6716 0.7559; 0.6686 0.0005 0.0021; 0.8371 0.4144 0.2529; 0.6685 0.6706 0.2537", "N": "0.9987 0.0019 0.1811; 0.1627 0.2475 0.1811; 0.9972 0.1652 0.4324; 0.1492 0.4110 0.4271; 0.9990 0.0034 0.6813; 0.1651 0.2473 0.6829; 0.9993 0.1659 0.9316; 0.1656 0.4134 0.9354; 0.0121 0.5082 0.1770; 0.1551 0.7596 0.1798; 0.9982 0.6643 0.4327; 0.1525 0.9144 0.4261; 0.0017 0.5006 0.6863; 0.1514 0.7597 0.6802; 0.0024 0.6653 0.9307; 0.1652 0.9173 0.9351; 0.3317 0.0027 0.1842; 0.5025 0.2426 0.1849; 0.3312 0.1809 0.4268; 0.5169 0.4113 0.4288; 0.3303 0.9979 0.6982; 0.4986 0.2332 0.6755; 0.3332 0.1675 0.9357; 0.4981 0.4165 0.9510; 0.3329 0.4850 0.1877; 0.5010 0.7663 0.1746; 0.3333 0.6822 0.4470; 0.5122 0.9136 0.4311; 0.3209 0.4924 0.6908; 0.5121 0.7570 0.6852; 0.3301 0.6640 0.9540; 0.4886 0.9123 0.9296; 0.6700 0.9993 0.1985; 0.8333 0.2372 0.1766; 0.6708 0.1649 0.4355; 0.8342 0.4152 0.4497; 0.6702 0.9989 0.6836; 0.8337 0.2510 0.6858; 0.6653 0.1793 0.9261; 0.8351 0.4188 0.9340; 0.6569 0.4954 0.1758; 0.8455 0.7571 0.1770; 0.6684 0.6654 0.4500; 0.8348 0.9135 0.4353; 0.6774 0.5058 0.6859; 0.8362 0.7511 0.6846; 0.6679 0.6678 0.9339; 0.8460 0.9112 0.9265"}}, "run_times": ["one phase's search with PET-MAD, and its r²SCAN+rVV10 relaxations in our DFT code, 2 runs (96 atoms): 154 to 179 s each on 4 vCPUs (AMD EPYC).", "one phase's r²SCAN+rVV10 relaxations in our DFT code as a clamped film, with starts and steps from PET-MAD (96 atoms): 187 s on 8 vCPUs (Intel Xeon).", "one route's r²SCAN+rVV10 relaxations and elastic bands in our DFT code, with starts and steps from PET-MAD (96 atoms): 2,995 s on 8 vCPUs (AMD EPYC 9755).", "r²SCAN+rVV10 single points in our DFT code, with a search for lower electronic states and Bader charges (96 atoms): 431 s on 8 vCPUs (AMD EPYC 9755).", "the phases, bands and saddle relaxed again in r²SCAN, in our DFT code, with steps from PET-MAD (96 atoms): 1,426 s on 8 vCPUs (AMD EPYC 9755).", "r²SCAN single points in our DFT code, with a search for lower electronic states (96 atoms): 102 s on 8 vCPUs (AMD EPYC 9755).", "the phases, bands and saddle relaxed again in PBEsol, in our DFT code, with steps from PET-MAD (96 atoms): 655 s on 8 vCPUs (AMD EPYC 9755).", "PBEsol single points in our DFT code, with a search for lower electronic states (96 atoms): 91 s on 8 vCPUs (AMD EPYC 9755).", "the phases, bands and saddle relaxed again in LDA, in our DFT code, with steps from PET-MAD (96 atoms): 665 s on 8 vCPUs (AMD EPYC 9755).", "LDA single points in our DFT code, with a search for lower electronic states (96 atoms): 70 s on 8 vCPUs (AMD EPYC 9755).", "HSE06 single points in our DFT code, with a search for lower electronic states (96 atoms): 30 s on one H100."]}